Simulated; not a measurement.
{"formula": "GeTe", "space_group": "R3m", "property": "point defect", "of": {"defect": "Na on Ge's site"}, "method": {"name": "r²SCAN+rVV10 supercell at one k-point, searched from several starting structures in PBEsol, corrected for its size, and set against HSE06's band edges, with the energies of the states that are stable or nearly so from a larger supercell of 100 atoms", "program": "VASP 6.6.1, with our DFT code for the band edges and the permittivity, and pydefect 0.10.1 for the correction", "known_error": "Twenty-four acceptors' levels were 0.26 eV from measured ones on average, and mostly too deep; formation energies were 0.5 eV off for Schottky and Frenkel pairs, nearly all in halides, and a like calculation of neutral oxygen vacancies was 0.8 eV off; those tests had no larger supercell, with which 21 acceptors' error fell from 0.22 to 0.16 eV. This method failed a later check on impurities in Ge, which was that check's only host with a gap under 1 eV. It missed 7 of 21 measured levels, and we allowed at most a fifth. With each missed one put at a band edge, it was off by 24% of the gap on average, and a guess of mid-gap by 23%. That leaves out 9 more, which it hadn't settled or hadn't been run for."}, "notes": ["Charges from +1 to −1 were calculated, in a supercell of 50 atoms whose images lie 10.8 Å apart. There, at one mean-value k-point, away from Γ, VASP relaxed 17 defect structures with PBEsol, and then, with r²SCAN+rVV10, the best at each charge that the defect held. A relaxation stops, often at its first step in the second functional, once it is predicted to gain under 4 meV more in the first or 8 meV in the second, and that gain is counted. One that runs out of steps may have up to 50 meV left. The size correction (after Kumagai and Oba) uses a static permittivity of 39 to 104 by axis.", "Only the nearest neighbours are listed, so longer bonds may be left out.", "The remaining notes are on the crystal's structure and ground state.", "A real form can lie above another if it is made at high pressure or temperature. DFT can also misrank two forms, as r²SCAN puts rutile above anatase, and hcp Co above bcc.", "Without spin–orbit coupling, a narrow gap in r²SCAN+rVV10 of a compound of Sb, Te, Hg or Tl can be too wide as well as too narrow."], "caution": "The crystal's structure or ground state is in some doubt; see the notes after the results.", "values": {"host_band_gap_eV": 0.73, "stable_charges": [0, -1], "transition_levels": [{"charges": "0/-1", "above_valence_band_eV": 0.0, "below_conduction_band_eV": 0.72, "kind": "shallow acceptor"}], "formation_energy_with_fermi_level_at_valence_band_top_eV": {"0": 0.21, "-1": 0.21}, "formation_energy_with_fermi_level_in_mid_gap_eV": -0.15, "growth_for_these_energies": {"favours_the_defect": "most", "chemical_potentials_from_elements_at_0_K_eV": {"Na": -1.83, "Ge": 0.0}, "in_equilibrium_with": ["solid NaGeTe₂ (structure by analogy)"]}}, "structure": {"cell": {"a": 4.172, "c": 10.81}, "sites": [["Ge", "3a", 0, 0, 0], ["Te", "3a", 0, 0, 0.4677]], "relaxed_in": "r²SCAN+rVV10", "starting_structure": "a calculated one from the Materials Project"}, "ground_state": {"method": "r²SCAN+rVV10", "program": "our DFT code", "energy_above_hull_meV_per_atom": 24, "magnetic_order": "none"}, "notes_on_the_results": {"notes": ["Aligned by the mean electrostatic potential, HSE06's valence-band top lies 0.09 eV below r²SCAN+rVV10's, and its conduction-band bottom 0.12 eV above r²SCAN+rVV10's, whose gap is 0.52 eV with the supercell's settings. These values leave out spin–orbit coupling, which narrows the ground state's gap by 0.08 eV. Unless it is said below, a deep level stays put while those edges move, so its depth changes by that edge's shift.", "With r²SCAN+rVV10, VASP also relaxed the states that are stable or nearly so in a larger supercell, of 100 atoms whose images lie 14.0 Å apart, and corrected them likewise. That changed their energies by −0.08 eV at −1. The results include those changes, while the structures and any other state's energy are the first cell's. Counting from the valence-band top, the first cell alone gave (0/−1) shallow, under 0.01 eV from the valence-band top by a hydrogen-like model.", "The level (0/−1) is shallow: no deeper state of its hole was found by a search that began in PBEsol, and a hydrogen-like model with a calculated band mass of 0.18 free-electron masses binds it by under 0.01 eV.", "At a charge of −1, it has 6 Te at 3.03 to 3.14 Å, where Ge had 6 Te at 2.81 to 3.23 Å.", "With the Fermi level less than 0.51 eV below the conduction-band bottom its energy is below zero, so it would form until it had pushed the Fermi level back.", "The functionals r²SCAN+rVV10, HSE06 and DD-RSH-CAM agree that this defect can turn negative (an acceptor level), and that it is stable at a charge of 0 and −1. A level counts here however deep it is, and needn't dope the crystal. The one level that can be compared is (0/−1): r²SCAN+rVV10, HSE06 and DD-RSH-CAM make it shallow by the same hydrogen-like model, and differ by under 1% of the gap. These results aren't independent: each hybrid starts from r²SCAN+rVV10's structures and spins and tries no other charge, and r²SCAN+rVV10 takes HSE06's band edges.", "Across a series of dopants on Ge's site in this crystal, r²SCAN+rVV10 and HSE06 agree on the trend of the levels that both give as values. Among 13 dopants, 33 pairs of those levels have the same charges and lie at least 5% of the gap apart in some functional, and both put 33 of these pairs in the same order. That leaves out any level that one of them doesn't settle, on which they may agree less. On whether a dopant can turn positive, negative, both or neither anywhere in the gap, they agree for 17 of the 21 whose stable charges both give. DD-RSH-CAM has too few of those levels to be compared.", "The remaining notes are on the crystal's structure and ground state.", "The crystal lies 24 meV per atom above another structure of this formula, one from Alexandria in space group R-3m, whose strongest bonds, judged by their lengths, form layers."]}, "run_times": {"this_property": ["Our DFT code, r²SCAN single point, 2 runs (2 atoms): 4 s (9×9×9 k-mesh) and 7 s (196 k-points) on 4 vCPUs (Intel Xeon).", "Our DFT code, r²SCAN single point with band energies, 4 runs (2 atoms): from 4 s (432 k-points, bands at 45 k-points) to 12 s (432 k-points, bands at 249 k-points) on 4 vCPUs, summing to 24 s.", "Our DFT code, HSE06 single point with band energies (2 atoms, 7×7×7 k-mesh, bands at 8 k-points): 24 s on 16 vCPUs (AMD EPYC).", "Our DFT code, r²SCAN DFPT Γ-point phonons, permittivity and Born charges with their ground state (2 atoms, 9×9×9 k-mesh, 18×18×18 k-mesh for the density and further k-points of its own for the field's response): 2.0 min on 4 vCPUs (AMD EPYC).", "pydefect, finite-size charge corrections, 17 runs: 2 s each on 4 vCPUs (Intel Xeon), summing to 34 s.", "Its runs, timed or not, include those on the perfect crystal, and any on an element, but not those behind its hull of competing phases."]}}